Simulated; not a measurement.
{"series": "Core levels after adsorption of CO2 on monoclinic HfO₂(-111)", "what_changes": "how the surface is ended", "about": "These values are gathered from the members' own records, and the series may have further members that aren't given here. A pair of members is compared in the methods that have both. The methods disagree on it if two put it in opposite orders, each by more than any stated margin, and it's otherwise too close to tell if one is within that margin. Signs are counted likewise. A percentage is null where the mean size is within the margin. Agreement between methods doesn't show that they're right.", "quantities": [{"quantity": "O 1s binding energy from the clean face's vacuum level, in eV", "methods_and_checks": ["Plane-wave PAW DFT in VASP 6.6.1, as the difference of total energies with and without a core hole, corrected on a surface for the hole's periodic images. Each functional takes the same structure, which r²SCAN+rVV10 in our DFT code relaxed, mostly from a learned potential's proposal. Each element's binding energies are tied to one measured line, so the functionals' agreement on their size shows little, and it's their changes between members that test them. The runs have a frozen core, and on our test molecules r²SCAN's 2p shifts of Al, Si, P and S were on average 6 to 7% larger than all-electron PySCF's, by up to 0.6 eV, and some metals' were off by as large a share or more. A small shift whose initial- and final-state parts nearly cancel can be off by a larger one. A member with unlike atoms of an element gives the sort that its note names. Unless the quantity names an element, that atom can be of another element from one member to the next, as the one that binds comes first. Outside metals each face has its own zero, its vacuum level, so a change of binding energy between faces includes that of their potentials, and spectra wouldn't show it as it stands. Members can differ in their site and coverage, and their own records have the known errors."], "members": [{"member": "bare monoclinic HfO₂(-111)", "note": "1s of O in CO2, bonded to C, and to Hf of the surface; its sort is unchecked against measurements", "r²SCAN": 536.73, "HSE06": 536.73, "PBEsol": 536.78}, {"member": "hydroxylated monoclinic HfO₂(-111), with 2.3 terminal OH and 2.3 bridging OH per nm²", "note": "1s of O in CO2, bonded to C, and to Hf of the surface; its sort is unchecked against measurements", "r²SCAN": 537.0, "HSE06": 537.0, "PBEsol": 537.0}], "agreement": {"margin": 0.1, "all methods": {"on_each_member's_sign": {"agree": 2, "disagree": 0}, "on_each_pair's_order": {"agree": 1, "disagree": 0}}, "HSE06 against r²SCAN": {"on_each_member's_sign": {"agree": 2, "disagree": 0}, "on_each_pair's_order": {"agree": 1, "disagree": 0}, "mean_difference": 0.0, "mean_absolute_difference_as_percent_of_the_mean_size": 0.0, "mean_absolute_difference_in_changes_between_members_as_percent_of_their_mean_size": 0.0}, "PBEsol against r²SCAN": {"on_each_member's_sign": {"agree": 2, "disagree": 0}, "on_each_pair's_order": {"agree": 1, "disagree": 0}, "mean_difference": 0.025, "mean_absolute_difference_as_percent_of_the_mean_size": 0.0, "mean_absolute_difference_in_changes_between_members_as_percent_of_their_mean_size": 18.5}}}, {"quantity": "shift from free CO2's O bonded to C, in eV", "methods_and_checks": ["Plane-wave PAW DFT in VASP 6.6.1, as the difference of total energies with and without a core hole, corrected on a surface for the hole's periodic images. Each functional takes the same structure, which r²SCAN+rVV10 in our DFT code relaxed, mostly from a learned potential's proposal. Each element's binding energies are tied to one measured line, so the functionals' agreement on their size shows little, and it's their changes between members that test them. The runs have a frozen core, and on our test molecules r²SCAN's 2p shifts of Al, Si, P and S were on average 6 to 7% larger than all-electron PySCF's, by up to 0.6 eV, and some metals' were off by as large a share or more. A small shift whose initial- and final-state parts nearly cancel can be off by a larger one. A member with unlike atoms of an element gives the sort that its note names. Unless the quantity names an element, that atom can be of another element from one member to the next, as the one that binds comes first. Outside metals each face has its own zero, its vacuum level, so a change of binding energy between faces includes that of their potentials, and spectra wouldn't show it as it stands. Members can differ in their site and coverage, and their own records have the known errors."], "members": [{"member": "bare monoclinic HfO₂(-111)", "note": "1s of O in CO2, bonded to C, and to Hf of the surface; counted from free CO2's O bonded to C; its sort is unchecked against measurements", "r²SCAN": -4.72, "HSE06": -4.69, "PBEsol": -4.64}, {"member": "hydroxylated monoclinic HfO₂(-111), with 2.3 terminal OH and 2.3 bridging OH per nm²", "note": "1s of O in CO2, bonded to C, and to Hf of the surface; counted from free CO2's O bonded to C; its sort is unchecked against measurements", "r²SCAN": -4.44, "HSE06": -4.42, "PBEsol": -4.42}], "agreement": {"margin": 0.1, "all methods": {"on_each_member's_sign": {"agree": 2, "disagree": 0}, "on_each_pair's_order": {"agree": 1, "disagree": 0}}, "HSE06 against r²SCAN": {"on_each_member's_sign": {"agree": 2, "disagree": 0}, "on_each_pair's_order": {"agree": 1, "disagree": 0}, "mean_difference": 0.025, "mean_absolute_difference_as_percent_of_the_mean_size": 0.5, "mean_absolute_difference_in_changes_between_members_as_percent_of_their_mean_size": 3.6}, "PBEsol against r²SCAN": {"on_each_member's_sign": {"agree": 2, "disagree": 0}, "on_each_pair's_order": {"agree": 1, "disagree": 0}, "mean_difference": 0.05, "mean_absolute_difference_as_percent_of_the_mean_size": 1.1, "mean_absolute_difference_in_changes_between_members_as_percent_of_their_mean_size": 21.4}}}, {"quantity": "C 1s binding energy from the clean face's vacuum level, in eV", "methods_and_checks": ["Plane-wave PAW DFT in VASP 6.6.1, as the difference of total energies with and without a core hole, corrected on a surface for the hole's periodic images. Each functional takes the same structure, which r²SCAN+rVV10 in our DFT code relaxed, mostly from a learned potential's proposal. Each element's binding energies are tied to one measured line, so the functionals' agreement on their size shows little, and it's their changes between members that test them. The runs have a frozen core, and on our test molecules r²SCAN's 2p shifts of Al, Si, P and S were on average 6 to 7% larger than all-electron PySCF's, by up to 0.6 eV, and some metals' were off by as large a share or more. A small shift whose initial- and final-state parts nearly cancel can be off by a larger one. A member with unlike atoms of an element gives the sort that its note names. Unless the quantity names an element, that atom can be of another element from one member to the next, as the one that binds comes first. Outside metals each face has its own zero, its vacuum level, so a change of binding energy between faces includes that of their potentials, and spectra wouldn't show it as it stands. Members can differ in their site and coverage, and their own records have the known errors."], "members": [{"member": "bare monoclinic HfO₂(-111)", "note": "1s of C in CO2, bonded to 2 O, and to O and Hf of the surface; its own record has a doubt; its sort is unchecked against measurements. Its energy was slow to settle, probably as electrons drifted into a level that the hole pulls down, so every functional's value may include some or all of that transfer.", "r²SCAN": 294.81, "HSE06": 295.11, "PBEsol": 294.61}, {"member": "hydroxylated monoclinic HfO₂(-111), with 2.3 terminal OH and 2.3 bridging OH per nm²", "note": "1s of C in CO2, bonded to 2 O, and to O and Hf of the surface; its own record has a doubt; its sort is unchecked against measurements. Its energy was slow to settle, probably as electrons drifted into a level that the hole pulls down, so every functional's value may include some or all of that transfer.", "r²SCAN": 294.8, "HSE06": 295.11, "PBEsol": 294.56}], "agreement": {"margin": 0.1, "all methods": {"on_each_member's_sign": {"agree": 2, "disagree": 0}, "on_each_pair's_order": {"agree": 0, "disagree": 0, "too_close_to_tell": 1}}, "HSE06 against r²SCAN": {"on_each_member's_sign": {"agree": 2, "disagree": 0}, "on_each_pair's_order": {"agree": 0, "disagree": 0, "too_close_to_tell": 1}, "mean_difference": 0.305, "mean_absolute_difference_as_percent_of_the_mean_size": 0.1, "mean_absolute_difference_in_changes_between_members_as_percent_of_their_mean_size": null}, "PBEsol against r²SCAN": {"on_each_member's_sign": {"agree": 2, "disagree": 0}, "on_each_pair's_order": {"agree": 0, "disagree": 0, "too_close_to_tell": 1}, "mean_difference": -0.22, "mean_absolute_difference_as_percent_of_the_mean_size": 0.1, "mean_absolute_difference_in_changes_between_members_as_percent_of_their_mean_size": null}}}, {"quantity": "shift from free CO2's C bonded to 2 O, in eV", "methods_and_checks": ["Plane-wave PAW DFT in VASP 6.6.1, as the difference of total energies with and without a core hole, corrected on a surface for the hole's periodic images. Each functional takes the same structure, which r²SCAN+rVV10 in our DFT code relaxed, mostly from a learned potential's proposal. Each element's binding energies are tied to one measured line, so the functionals' agreement on their size shows little, and it's their changes between members that test them. The runs have a frozen core, and on our test molecules r²SCAN's 2p shifts of Al, Si, P and S were on average 6 to 7% larger than all-electron PySCF's, by up to 0.6 eV, and some metals' were off by as large a share or more. A small shift whose initial- and final-state parts nearly cancel can be off by a larger one. A member with unlike atoms of an element gives the sort that its note names. Unless the quantity names an element, that atom can be of another element from one member to the next, as the one that binds comes first. Outside metals each face has its own zero, its vacuum level, so a change of binding energy between faces includes that of their potentials, and spectra wouldn't show it as it stands. Members can differ in their site and coverage, and their own records have the known errors."], "members": [{"member": "bare monoclinic HfO₂(-111)", "note": "1s of C in CO2, bonded to 2 O, and to O and Hf of the surface; counted from free CO2's C bonded to 2 O; its own record has a doubt; its sort is unchecked against measurements. Its energy was slow to settle, probably as electrons drifted into a level that the hole pulls down, so every functional's value may include some or all of that transfer.", "r²SCAN": -2.82, "HSE06": -2.8, "PBEsol": -2.77}, {"member": "hydroxylated monoclinic HfO₂(-111), with 2.3 terminal OH and 2.3 bridging OH per nm²", "note": "1s of C in CO2, bonded to 2 O, and to O and Hf of the surface; counted from free CO2's C bonded to 2 O; its own record has a doubt; its sort is unchecked against measurements. Its energy was slow to settle, probably as electrons drifted into a level that the hole pulls down, so every functional's value may include some or all of that transfer.", "r²SCAN": -2.83, "HSE06": -2.8, "PBEsol": -2.81}], "agreement": {"margin": 0.1, "all methods": {"on_each_member's_sign": {"agree": 2, "disagree": 0}, "on_each_pair's_order": {"agree": 0, "disagree": 0, "too_close_to_tell": 1}}, "HSE06 against r²SCAN": {"on_each_member's_sign": {"agree": 2, "disagree": 0}, "on_each_pair's_order": {"agree": 0, "disagree": 0, "too_close_to_tell": 1}, "mean_difference": 0.025, "mean_absolute_difference_as_percent_of_the_mean_size": 0.9, "mean_absolute_difference_in_changes_between_members_as_percent_of_their_mean_size": null}, "PBEsol against r²SCAN": {"on_each_member's_sign": {"agree": 2, "disagree": 0}, "on_each_pair's_order": {"agree": 0, "disagree": 0, "too_close_to_tell": 1}, "mean_difference": 0.035, "mean_absolute_difference_as_percent_of_the_mean_size": 1.2, "mean_absolute_difference_in_changes_between_members_as_percent_of_their_mean_size": null}}}, {"quantity": "shift from the substrate's own line, of a surface atom that the species has changed, in eV", "methods_and_checks": ["Plane-wave PAW DFT in VASP 6.6.1, as the difference of total energies with and without a core hole, corrected on a surface for the hole's periodic images. Each functional takes the same structure, which r²SCAN+rVV10 in our DFT code relaxed, mostly from a learned potential's proposal. Each element's binding energies are tied to one measured line, so the functionals' agreement on their size shows little, and it's their changes between members that test them. The runs have a frozen core, and on our test molecules r²SCAN's 2p shifts of Al, Si, P and S were on average 6 to 7% larger than all-electron PySCF's, by up to 0.6 eV, and some metals' were off by as large a share or more. A small shift whose initial- and final-state parts nearly cancel can be off by a larger one. A member with unlike atoms of an element gives the sort that its note names. Unless the quantity names an element, that atom can be of another element from one member to the next, as the one that binds comes first. Outside metals each face has its own zero, its vacuum level, so a change of binding energy between faces includes that of their potentials, and spectra wouldn't show it as it stands. Members can differ in their site and coverage, and their own records have the known errors."], "members": [{"member": "bare monoclinic HfO₂(-111)", "note": "4f7/2 of surface Hf bonded to 6 O, and to O of the species; its sort is unchecked against measurements", "r²SCAN": 0.12, "HSE06": 0.14, "PBEsol": 0.11}, {"member": "hydroxylated monoclinic HfO₂(-111), with 2.3 terminal OH and 2.3 bridging OH per nm²", "note": "4f7/2 of surface Hf bonded to 6 O, and to O and C of the species; its sort is unchecked against measurements", "r²SCAN": 0.34, "HSE06": 0.37, "PBEsol": 0.32}], "agreement": {"margin": 0.1, "all methods": {"on_each_member's_sign": {"agree": 2, "disagree": 0}, "on_each_pair's_order": {"agree": 1, "disagree": 0}}, "HSE06 against r²SCAN": {"on_each_member's_sign": {"agree": 2, "disagree": 0}, "on_each_pair's_order": {"agree": 1, "disagree": 0}, "mean_difference": 0.025, "mean_absolute_difference_as_percent_of_the_mean_size": 10.9, "mean_absolute_difference_in_changes_between_members_as_percent_of_their_mean_size": 4.5}, "PBEsol against r²SCAN": {"on_each_member's_sign": {"agree": 2, "disagree": 0}, "on_each_pair's_order": {"agree": 1, "disagree": 0}, "mean_difference": -0.015, "mean_absolute_difference_as_percent_of_the_mean_size": 6.5, "mean_absolute_difference_in_changes_between_members_as_percent_of_their_mean_size": 4.5}}}]}